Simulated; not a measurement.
{"material": "amorphous MgAl₂O₄", "defect": "Nb in place of Al", "method": "These results are calculated by density functional theory, in the hybrid HSE06 unless a key names another functional. The film is modelled by 6 periodic cells, with no surface, which were chosen from 8 for a low energy and a wide gap. First the learned potential PET-MAD-S 1.6 quenched them from the melt at about 60 K/ps, with springs to keep hot anions from pairing. r²SCAN then aged each by keeping whichever of over 100 local disturbances lowered it, and r²SCAN+rVV10 relaxed it to zero stress. Plain r²SCAN then relaxed its atoms once more. Each site is a random Al atom of a cell. The film only relaxes about the defect, and isn't melted or annealed with it, so an impurity that was there during growth may be bonded otherwise. Our plane-wave PAW DFT code relaxed each charge at fixed volume and spin, first in r²SCAN (500 eV) from distorted starts and from the neighbouring charges' structures, and then in HSE06 (450 eV) from the best of those, at the k-point (¼, ¼, ¼), with Γ too for the band edges. Spin–orbit coupling and zero-point motion are left out. Charged cells have Kumagai and Oba's correction, and vertical levels that of Gake et al., both in our own code, with the film's dielectric constants from perturbation theory in r²SCAN, at Γ in one to three of its cells.", "known_error": "In our tests, mostly on vacancies, H and main-group guests in oxides and nitrides, a site's thermodynamic level in HSE06 moved by 0.05 eV in VASP at the same structures (root mean square), by 0.2 in a cell four times as large, and by 0.2 with 60% more starts, which moved a mean of six sites by 0.1. Most hardly moved, and a few by 1 eV or more. Those starts moved HSE06's vertical levels by 0.4 eV, and formation energies in both HSE06 and r²SCAN by 0.2, apart from two sites in Si₃N₄. Where we compared them, HSE06's gaps of such cells lay from about 1.5 eV under measured ones (SiO₂ and AlN) to about 1 over (Nb₂O₅), so whether a level near an edge is in a real film's gap isn't settled.", "check_against_measurements": "In HSE06, eleven vertical levels in amorphous oxides were 0.9 eV from measured absorption, photoemission and detrapping energies (root mean square), which misses our bar of 0.6, though an absorption also has the attraction that these leave out. The error in a change was 1.2 eV, against 2.1 for predicting none. HSE06's thermodynamic levels in two silicate glasses failed against redox potentials in melts: under 80% of pairs were in order, and changes were worse than predicting none. A melt compensates each charge and these cells don't, and the errors follow the defect's charge, by about 1 eV for each unit.", "definitions": "A level is the Fermi level at which two relaxed charges are equal in energy, whatever barrier lies between them. A vertical level keeps the atoms of its first charge, and has no attraction between electron and hole. Each method's edges are its own highest filled and lowest empty levels of the same cell with nothing added. They can be tail states, and they and the film's own traps can lie on the miscoordinated atoms that a fast quench leaves. U is the level at which a charge gains an electron less that at which it loses one. It is given only at sites where every carrier is on or beside the defect, and the spin on the Nb changes in both steps with no bond between anions made or broken, so its mean needn't be the difference of the mean levels. A carrier counts as spread if under about half of it lies in a sphere of 15 atoms' volume. So small a cell can't hold a shallow, hydrogen-like state. A state with no unpaired electron is spin-restricted. Each method has its own state of each charge, which is the lowest that it found, except that one with a spread carrier has to be 0.7 eV lower to count, and one with a carrier trapped elsewhere 0.5 eV. Charges that weren't tried can be lower, as the film itself can trap further carriers. A bond is any contact within 0.45 Å of the covalent radii's sum that no third atom bridges at over 80°. Formation energies have the Fermi level at the method's own valence edge, and exchange atoms with bcc Nb and fcc Al. They leave out what the glass itself gained, where undoing the defect shows a gain. If the Nb held all the change, its formal valence would be the charge plus 3. An atom's spin or share is that in its Voronoi cell.", "charges_tried": ["+2", "+1", "0", "−1"], "site": "1 of 6", "place_angstrom": [10.18, 4.74, 2.85], "bonds_of_the_Al_that_was_there_in_r2scan": "O at 1.81, O at 1.83, O at 1.84, O at 1.92, O at 1.95 Å", "the_host_cells_atoms_by_number_of_bonds_in_r2scan": {"Al": {"4": 15, "5": 14, "6": 1}, "Mg": {"4": 8, "5": 6, "6": 1}, "O": {"2": 1, "3": 34, "4": 25}}, "structure_before_relaxing_made_from_the_r2scan_host": {"lattice_angstrom": [[10.447, 0.019, -0.04], [0.021, 10.266, 0.181], [-0.04, 0.179, 10.483]], "positions_angstrom": {"Al1": [1.26, 9.81, 3.85], "Al2": [0.5, 5.47, 6.06], "Al3": [0.88, 9.59, 0.73], "Al4": [9.5, 1.02, 5.87], "Al5": [7.28, 7.59, 9.92], "Al6": [8.82, 6.41, 8.09], "Al7": [5.81, 3.59, 3.94], "Al8": [3.01, 1.25, 1.59], "Al9": [2.69, 9.31, 6.82], "Al10": [2.61, 4.46, 4.42], "Al11": [8.78, 2.96, 1.05], "Al12": [8.59, 1.31, 3.38], "Al13": [6.08, 1.05, 8.55], "Al14": [-0.02, 8.35, 6.32], "Al15": [10.11, 1.51, 8.99], "Al16": [6.67, 5.59, 6.21], "Al17": [2.53, 4.34, 1.5], "Al18": [4.44, 6.99, 9.82], "Al19": [4.85, 5.85, 2.76], "Al20": [2.59, 7.57, 1.63], "Al21": [6.97, 7.8, 2.28], "Al22": [10.04, 7.88, 3.13], "Al23": [8.16, 9.79, 7.99], "Al24": [4.93, 3.29, 6.98], "Al25": [8.31, 9.95, 0.69], "Al26": [6.52, 5.01, 0.51], "Al27": [3.02, 1.26, 8.93], "Al28": [1.56, 2.87, 6.96], "Al29": [5.95, 0.3, 2.87], "Mg30": [8.68, 3.75, 5.47], "Mg31": [3.55, 6.3, 6.71], "Mg32": [9.9, 6.55, 0.6], "Mg33": [7.75, 8.5, 5.01], "Mg34": [5.0, 9.57, 0.45], "Mg35": [0.29, 4.43, 9.39], "Mg36": [1.4, 7.34, 9.02], "Mg37": [5.56, 8.5, 7.25], "Mg38": [3.33, 4.59, 9.17], "Mg39": [4.09, 8.54, 4.29], "Mg40": [5.49, 2.54, 1.22], "Mg41": [0.75, 2.35, 4.04], "Mg42": [7.63, 3.83, 8.84], "Mg43": [6.4, 1.0, 5.35], "Mg44": [3.48, 1.31, 4.71], "O45": [8.1, 4.94, 7.19], "O46": [8.33, 7.61, 3.38], "O47": [6.29, 2.11, 3.04], "O48": [1.29, 7.9, 0.38], "O49": [3.16, 6.56, 8.63], "O50": [5.9, 4.55, 2.19], "O51": [6.51, 10.25, 7.29], "O52": [3.9, 7.97, 0.52], "O53": [0.26, 6.43, 2.46], "O54": [2.41, 2.96, 5.32], "O55": [3.41, 2.98, 7.92], "O56": [8.26, 8.09, 8.47], "O57": [1.31, 1.8, 8.44], "O58": [5.7, 8.05, 9.17], "O59": [10.15, 0.65, 4.17], "O60": [3.54, 2.92, 1.36], "O61": [8.13, 1.91, 5.16], "O62": [8.53, 8.11, 0.65], "O63": [0.98, 4.48, 7.48], "O64": [10.07, 4.85, 4.65], "O65": [2.24, 0.46, 0.18], "O66": [4.96, 10.26, 4.51], "O67": [8.47, 1.17, 1.51], "O68": [6.98, 4.56, 4.82], "O69": [6.47, 6.74, 0.97], "O70": [3.47, 0.06, 7.75], "O71": [7.61, 5.84, 9.54], "O72": [6.65, 9.45, 1.67], "O73": [9.95, 10.44, 10.28], "O74": [6.72, 7.32, 6.18], "O75": [9.02, 9.45, 6.33], "O76": [9.4, 4.67, 1.2], "O77": [1.54, 4.07, 2.99], "O78": [4.29, 4.69, 4.03], "O79": [7.11, 3.31, 0.3], "O80": [9.12, 1.01, 7.67], "O81": [9.45, 2.94, 2.91], "O82": [1.84, 4.65, 10.42], "O83": [4.72, 1.17, 9.65], "O84": [0.08, 2.43, 6.05], "O85": [3.9, 8.13, 6.25], "O86": [7.34, 0.18, 9.45], "O87": [1.24, 8.59, 7.5], "O88": [9.44, 2.98, 9.72], "O89": [2.2, 10.16, 5.4], "O90": [4.61, 0.6, 1.73], "O91": [6.28, 2.67, 7.94], "O92": [7.46, 10.18, 4.02], "O93": [10.21, 6.29, 9.2], "O94": [5.47, 7.4, 3.31], "O95": [2.14, 5.79, 5.45], "O96": [2.59, 8.63, 3.02], "O97": [5.09, 2.52, 5.4], "O98": [3.23, 5.92, 1.98], "O99": [0.41, 8.31, 4.65], "O100": [2.06, 1.15, 3.04], "O101": [4.9, 5.28, 10.12], "O102": [0.18, 9.35, 2.34], "O103": [5.09, 5.05, 6.88], "O104": [9.89, 6.76, 6.63], "Nb105": [10.18, 4.74, 2.85]}}, "gap_in_hse06_ev": 5.34, "gap_in_r2scan_ev": 4.27, "levels": [{"charges": "+2/+1", "above_valence_edge_in_hse06_ev": 2.96, "below_conduction_edge_in_hse06_ev": 2.38, "above_valence_edge_in_r2scan_ev": 2.19}, {"charges": "+1/0", "above_valence_edge_in_hse06_ev": 3.87, "below_conduction_edge_in_hse06_ev": 1.47, "above_valence_edge_in_r2scan_ev": 3.1}, {"charges": "0/−1", "above_valence_edge_in_hse06_ev": 4.85, "below_conduction_edge_in_hse06_ev": 0.49, "above_valence_edge_in_r2scan_ev": 3.95}], "vertical_levels": [{"from_charge": "+2", "to_charge": "+1", "above_valence_edge_in_hse06_ev": 4.63, "below_conduction_edge_in_hse06_ev": 0.71}, {"from_charge": "+1", "to_charge": "+2", "above_valence_edge_in_hse06_ev": 1.32, "below_conduction_edge_in_hse06_ev": 4.02}, {"from_charge": "+1", "to_charge": "0", "above_valence_edge_in_hse06_ev": 5.14, "below_conduction_edge_in_hse06_ev": 0.2}, {"from_charge": "0", "to_charge": "+1", "above_valence_edge_in_hse06_ev": 2.57, "below_conduction_edge_in_hse06_ev": 2.77}, {"from_charge": "−1", "to_charge": "0", "above_valence_edge_in_hse06_ev": 3.48, "below_conduction_edge_in_hse06_ev": 1.86}], "u_by_charge_in_hse06_ev": {"+1": 0.91, "0": 0.98}, "states_in_hse06": [{"charge": "+2", "unpaired_electrons": 0, "lowest_of_the_charges_tried_at_fermi_levels": "below 2.96 eV", "formation_energy_in_r2scan_ev": -1.94, "correction_included_in_hse06_ev": 1.31, "bonds_of_the_added_Nb": "O at 1.88, O at 1.89, O at 1.91, O at 1.94, O at 1.94 Å", "unpaired_electrons_tried_in_either_method": [0], "starts": {"HSE06": 1, "r²SCAN": 7}, "largest_force_ev_per_angstrom": 0.024, "relaxed_positions_of_atoms_that_moved_over_0.15_angstrom": {"Al11": [8.6, 2.84, 0.75], "Al17": [2.67, 4.38, 1.45], "Mg32": [9.93, 6.78, 0.52], "Mg41": [0.86, 2.12, 4.26], "Mg42": [7.51, 3.87, 8.74], "O53": [0.06, 6.44, 2.41], "O64": [10.03, 4.94, 4.78], "O76": [9.26, 4.43, 1.28], "O79": [6.98, 3.27, 0.16], "O81": [9.59, 2.88, 3.25]}}, {"charge": "+1", "unpaired_electrons": 1, "carriers": "on or beside the defect", "lowest_of_the_charges_tried_at_fermi_levels": "above 2.96 eV and below 3.87 eV", "formation_energy_in_r2scan_ev": 0.26, "correction_included_in_hse06_ev": 0.45, "bonds_of_the_added_Nb": "O at 1.93, O at 1.93, O at 1.96, O at 1.97, O at 2.20 Å", "atoms_with_most_spin": [{"atom": "Nb105", "spin": 0.73}], "unpaired_electrons_tried_in_either_method": [1], "starts": {"HSE06": 1, "r²SCAN": 8}, "largest_force_ev_per_angstrom": 0.041, "relaxed_positions_of_atoms_that_moved_over_0.15_angstrom": {"Al11": [8.55, 2.85, 1.0], "Al17": [2.4, 4.36, 1.59], "Al21": [6.8, 7.8, 2.35], "Al22": [9.9, 7.95, 3.04], "Al26": [6.68, 5.01, 0.65], "Mg30": [8.66, 3.68, 5.67], "Mg32": [9.97, 6.85, 0.41], "Mg38": [3.35, 4.56, 9.39], "Mg39": [3.94, 8.65, 4.29], "Mg40": [5.38, 2.71, 1.36], "Mg42": [7.48, 3.91, 8.88], "Mg44": [3.54, 1.23, 5.11], "O53": [0.08, 6.47, 2.3], "O55": [3.41, 3.07, 8.04], "O57": [1.23, 1.97, 8.57], "O64": [10.06, 4.76, 4.78], "O70": [3.12, 0.57, 7.24], "O76": [8.56, 4.72, 1.41], "O77": [1.52, 4.1, 3.14], "O79": [6.94, 3.21, 0.25], "O81": [9.52, 2.83, 2.76], "O82": [1.72, 4.76, 10.51], "O83": [4.61, 0.85, 9.37], "O89": [2.28, 9.93, 5.17], "O90": [4.63, 0.74, 1.62], "O96": [2.54, 8.66, 2.87], "O100": [1.93, 1.12, 2.9], "Nb105": [9.88, 4.76, 2.83]}}, {"charge": "0", "unpaired_electrons": 2, "carriers": "on or beside the defect", "lowest_of_the_charges_tried_at_fermi_levels": "above 3.87 eV and below 4.85 eV", "formation_energy_in_r2scan_ev": 3.36, "bonds_of_the_added_Nb": "O at 2.00, O at 2.04, O at 2.04, O at 2.08, O at 2.20 Å", "atoms_with_most_spin": [{"atom": "Nb105", "spin": 1.49}], "other_minima": [{"uncorrected_energy_over_this_in_hse06_ev": 0.1, "unpaired_electrons": 0}], "unpaired_electrons_tried_in_either_method": [0, 2], "starts": {"HSE06": 2, "r²SCAN": 13}, "largest_force_ev_per_angstrom": 0.04, "relaxed_positions_of_atoms_that_moved_over_0.15_angstrom": {"Al11": [8.6, 2.88, 1.03], "Al17": [2.4, 4.37, 1.59], "Al21": [6.82, 7.8, 2.34], "Al22": [9.95, 7.96, 2.99], "Al26": [6.71, 5.03, 0.64], "Al28": [1.7, 2.75, 7.06], "Mg30": [8.58, 3.73, 5.6], "Mg32": [9.83, 6.6, 0.45], "Mg35": [0.36, 4.3, 9.32], "Mg37": [5.7, 8.42, 7.24], "Mg38": [3.36, 4.55, 9.4], "Mg39": [3.94, 8.64, 4.3], "Mg40": [5.4, 2.73, 1.35], "Mg44": [3.49, 1.26, 4.85], "O53": [0.26, 6.59, 2.25], "O54": [2.56, 2.97, 5.44], "O55": [3.44, 3.04, 8.08], "O57": [1.24, 2.05, 8.74], "O60": [3.43, 2.98, 1.26], "O64": [10.21, 4.49, 4.85], "O67": [8.32, 1.1, 1.49], "O70": [2.95, 0.56, 7.37], "O76": [8.73, 4.81, 1.29], "O77": [1.6, 4.06, 3.15], "O81": [9.38, 2.82, 2.75], "O82": [1.74, 4.78, 10.5], "O83": [4.61, 0.81, 9.38], "O84": [0.4, 2.05, 6.13], "O85": [3.96, 8.19, 6.39], "O87": [1.28, 8.46, 7.43], "O89": [2.32, 9.89, 5.18], "O90": [4.66, 0.75, 1.62], "O96": [2.54, 8.67, 2.87], "Nb105": [9.99, 4.81, 2.84]}}, {"charge": "−1", "unpaired_electrons": 1, "carriers": "on or beside the defect", "lowest_of_the_charges_tried_at_fermi_levels": "above 4.85 eV", "formation_energy_in_r2scan_ev": 7.31, "correction_included_in_hse06_ev": -0.06, "bonds_of_the_added_Nb": "O at 1.98, O at 2.03, O at 2.08, O at 2.08, O at 2.28 Å", "atoms_with_most_spin": [{"atom": "Nb105", "spin": 0.83}], "other_minima": [{"uncorrected_energy_over_this_in_hse06_ev": 0.29, "unpaired_electrons": 3}], "unpaired_electrons_tried_in_either_method": [1, 3], "starts": {"HSE06": 2, "r²SCAN": 11}, "largest_force_ev_per_angstrom": 0.019, "relaxed_positions_of_atoms_that_moved_over_0.15_angstrom": {"Al4": [9.67, 0.96, 5.85], "Al10": [2.73, 4.43, 4.67], "Al11": [8.61, 2.86, 1.03], "Al17": [2.05, 4.38, 1.56], "Al18": [4.57, 6.93, 9.89], "Al19": [4.68, 5.8, 2.78], "Al21": [6.76, 7.81, 2.38], "Al22": [9.91, 7.98, 3.02], "Al24": [4.72, 3.26, 6.93], "Al26": [6.79, 5.04, 0.69], "Al28": [1.7, 2.77, 7.13], "Mg32": [9.93, 6.74, 0.43], "Mg34": [4.85, 9.55, 0.55], "Mg36": [1.53, 7.06, 9.07], "Mg37": [5.72, 8.42, 7.28], "Mg38": [3.47, 4.52, 9.52], "Mg39": [3.95, 8.63, 4.31], "Mg40": [5.34, 2.79, 1.32], "Mg42": [7.34, 3.91, 8.85], "Mg44": [3.47, 1.24, 4.93], "O49": [3.34, 6.49, 8.68], "O53": [0.21, 6.61, 2.28], "O54": [2.91, 3.09, 5.81], "O55": [3.43, 3.01, 8.25], "O57": [1.25, 1.96, 8.71], "O60": [3.27, 3.05, 1.15], "O61": [8.3, 1.91, 5.19], "O63": [0.82, 4.29, 7.49], "O64": [10.17, 4.53, 4.79], "O67": [8.34, 1.09, 1.49], "O70": [3.08, 0.51, 7.37], "O76": [8.68, 4.8, 1.34], "O77": [1.69, 3.93, 3.35], "O81": [9.38, 2.79, 2.78], "O82": [1.83, 5.07, 10.34], "O83": [4.64, 0.77, 9.43], "O84": [0.63, 1.97, 5.97], "O85": [4.01, 8.19, 6.38], "O87": [1.33, 8.39, 7.46], "O89": [2.31, 9.85, 5.22], "O90": [4.62, 0.85, 1.64], "O91": [6.13, 2.64, 7.94], "O94": [5.29, 7.36, 3.33], "O95": [2.14, 5.79, 5.61], "O97": [5.25, 2.51, 5.4], "O98": [3.05, 5.87, 2.08], "O101": [5.09, 5.27, 10.24], "Nb105": [10.08, 4.75, 2.73]}}]}